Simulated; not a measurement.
{"formula": "C12H24B2F8GdNa5O21", "space_group": "R32", "property": "orbital make-up of the electronic states", "method": {"name": "r²SCAN+rVV10, with Löwdin's projections of the states", "program": "our DFT code", "known_error": "In our tests on 61 crystals, our DFT code and VASP agreed within 0.05 eV on a centre and 1 point on a share nine times in ten, but another choice of orbitals often changes a share by 10 to 60% of itself, and typically moves a centre by 0.1 eV, or by 0.3 for an early metal's d and 0.7 for a metal's p."}, "notes": ["Our DFT code projects the states on free atoms' orbitals, made orthogonal by Löwdin's method, and our own script averages over energy, so counts and shares are approximate.", "A shell's centre is the mean energy of the middle 80% of its filled states, over all its element's atoms, and its marks are the means around their 10% and 90% points. Its count includes its share of the bonds, so a formally empty shell has one too.", "What a shell has below the lowest energy that is counted, as in the 2s bands of N, O and F, is left out, so its count can be short.", "r²SCAN puts Gd's filled 4f states about 3 eV too high, and its empty ones too low.", "Energies are from the valence-band top, and states are counted down to −12 eV. A shell may have gaps between its marks, so its centre is a mean and needn't be a level. Weight in a distant band can pull a mark far out, and the centre too.", "The shares of the highest filled and the lowest empty state are means over any states that are degenerate with them. Those within 0.3 eV can differ, since a flatter band nearby can outweigh that state.", "The rest of the states lies in shells that aren't named, such as most elements' outer s, or in no orbital, as between the atoms. Most metals' empty p shells aren't projected on, so their neighbours' counts and shares take in part of that weight.", "The d shell of Gd is wide enough to take in part of the neighbours' states, so its weight in the filled states can be too high.", "These states are calculated without spin–orbit coupling, which would split Gd 4f.", "The remaining notes are on the crystal's structure and ground state.", "The gap in r²SCAN+rVV10 is typically 20 to 30% too narrow, by our tests.", "r²SCAN+rVV10 can choose the wrong magnetic order, or give one to a crystal that really has none."], "caution": "The crystal's structure or ground state is in some doubt; see the notes after the results.", "values": {"filled_shells": {"Gd 5d": {"electrons_per_atom": 1.2, "centre_eV": -3.59, "lower_mark_eV": -7.7, "upper_mark_eV": -0.9}, "Gd 4f": {"electrons_per_atom": 7.1, "centre_eV": -1.91, "lower_mark_eV": -2.1, "upper_mark_eV": -1.5}, "H 1s": {"electrons_per_atom": 0.5, "centre_eV": -5.61, "lower_mark_eV": -9.2, "upper_mark_eV": -1.6}, "B 2p": {"electrons_per_atom": 0.8, "centre_eV": -6.31, "lower_mark_eV": -6.6, "upper_mark_eV": -5.4}, "C 2p": {"electrons_per_atom": 2.3, "centre_eV": -5.25, "lower_mark_eV": -8.5, "upper_mark_eV": -1.7}, "O 2p": {"electrons_per_atom": 4.8, "centre_eV": -2.98, "lower_mark_eV": -7.0, "upper_mark_eV": -0.4}, "F 2p": {"electrons_per_atom": 5.6, "centre_eV": -4.08, "lower_mark_eV": -6.9, "upper_mark_eV": -2.4}}, "shares_within_0.3_eV_of_the_valence_band_top_percent": {"O 2p": 82, "C 2p": 9, "H 1s": 6, "the rest": 3}, "shares_within_0.3_eV_of_the_conduction_band_bottom_percent": {"Gd 4f": 94, "C 2p": 2, "O 2p": 2, "Gd 5d": 1, "the rest": 1}, "shares_of_the_highest_filled_state_percent": {"O 2p": 84, "C 2p": 9, "H 1s": 4, "the rest": 3}, "shares_of_the_lowest_empty_state_percent": {"Gd 4f": 89, "C 2p": 6, "O 2p": 4, "H 1s": 1, "the rest": 1}, "other_spins_edge_below_the_valence_band_top_eV": 0.0, "other_spins_edge_above_the_conduction_band_bottom_eV": 0.48, "top_and_bottom_have_opposite_spins": false}, "structure": {"cell": {"a": 9.364, "c": 28.009}, "sites": [["Na", "6c", 0, 0, 0.3078], ["Na", "9d", 0.6936, 0, 0], ["Gd", "3b", 0, 0, 0.5], ["H", "18f", 0.0152, 0.4249, 0.4462], ["H", "18f", 0.0135, 0.1621, 0.1802], ["H", "18f", 0.0235, 0.402, 0.2981], ["H", "18f", 0.1108, 0.206, 0.6065], ["B", "6c", 0, 0, 0.0658], ["C", "18f", -0.0045, 0.5141, 0.1005], ["C", "18f", 0.0342, 0.2728, 0.1994], ["O", "9e", 0.2646, 0, 0.5], ["O", "18f", 0.0263, 0.8282, 0.4426], ["O", "18f", 0.0709, 0.2237, 0.6374], ["O", "18f", 0.0694, 0.8313, 0.2667], ["F", "6c", 0, 0, 0.1153], ["F", "18f", 0.0726, 0.163, 0.9514]], "relaxed_in": "r²SCAN+rVV10", "starting_structure": "a measured one from the Crystallography Open Database"}, "ground_state": {"method": "r²SCAN+rVV10", "program": "our DFT code", "energy_above_hull_meV_per_atom": 116, "magnetic_order": "ferromagnetic", "kind_of_order_is_decided_in_this_method": false}, "notes_on_the_results": {"notes": ["The remaining notes are on the crystal's structure and ground state.", "Its volume ends 7% smaller than in the measured structure from which it began.", "The magnetic order is undecided, since the lowest states are too close to rank with confidence. The spins lie 9.4 Å or more apart and hardly couple, so they would be paramagnetic at all but the lowest temperatures."]}, "run_times": {"this_property": ["Our DFT code, r²SCAN+rVV10 single point with density of states (73 atoms, 4×4×4 k-mesh, 7×7×7 k-mesh for the density of states, spin-polarised): 7.3 min on 16 vCPUs (AMD EPYC)."]}}